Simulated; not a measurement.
{"formula": "FeNi2Al3", "space_group": "P4/mmm", "property": "Bader charges", "method": {"name": "r²SCAN, with Bader's analysis of the density", "program": "our DFT code", "known_error": "In our tests on over 100 crystals, our DFT code's and VASP's mean charges of an element differed by 0.01 e in the median, and by about 0.3 e at most, in perchlorates, where our DFT code's match a calculation with all the electrons."}, "notes": ["Sites are numbered by element in the order of the structure's list, and are given only where an element's atoms differ by 0.05 e or more.", "A Bader charge is not an oxidation state: in a salt it's usually smaller, and in an alloy it also counts how the atoms share the space.", "Our own script averages the atoms' charges, and gives any maximum of the density on a bond between two like atoms of a non-metal or metalloid to those atoms.", "Electrons between the atoms, as in an electride, count as an atom's unless the density has a maximum there.", "The remaining notes are on the crystal's structure and ground state.", "r²SCAN puts the magnetic metals Cr, Fe and Co too low in energy beside many of their compounds, so one that has been made can seem unstable, most of all where that element is among its competing phases.", "r²SCAN can give a metal moments that are too large, or that the real one lacks, and can choose the wrong order."], "structure": {"cell": {"a": 2.891, "c": 8.471}, "sites": [["Fe", "1a", 0, 0, 0], ["Ni", "2g", 0, 0, 0.337], ["Al", "1d", 0.5, 0.5, 0.5], ["Al", "2h", 0.5, 0.5, 0.1628]], "relaxed_in": "r²SCAN", "starting_structure": "a calculated one from the Alexandria database"}, "values": {"mean_charges_e": {"Fe": -2.06, "Ni": -1.75, "Al": 1.86}, "charges_of_unlike_sites_e": {"Al1": 1.89, "Al2": 1.84}, "mean_basin_volumes_Å3": {"Fe": 18.5, "Ni": 17.5, "Al": 5.8}}, "ground_state": {"method": "r²SCAN", "program": "our DFT code", "energy_above_hull_meV_per_atom": 36, "magnetic_order": "antiferromagnetic"}, "run_times": {"this_property": ["Our DFT code, r²SCAN single point with Bader charges (12 atoms, 576 k-points, spin-polarised): 26 s on 16 vCPUs (AMD EPYC)."]}}